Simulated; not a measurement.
{"material": "amorphous Al₀.₈Mg₀.₂O₁.₄ on GaN", "family": "amorphous insulators on GaN and silicon carbide", "design": {"channel": "GaN", "host": "Al", "guest": "Mg", "share": 0.2, "nitrogen": 0}, "what": "one periodic stack of amorphous Al₀.₈Mg₀.₂O₁.₄ and GaN(0001), with two interfaces", "formula": "Al44Ga120Mg11H18N120O86", "method": "Quenched from the melt with the learned potential PET-MAD, and partly relaxed in r²SCAN with the channel's inner planes held. The barriers use this stack's line-up, HSE06 edges for the channel, and dielectric-dependent PBE0 edges for the vibrating glass. The channel is two mirrored halves, whose backs are capped with hydrogen and face each other across a gap.", "check_against_measurements": {"summary": "Barriers for holes were compared with 18 photoemission values from three groups, mostly of simple oxides on GaN. A change of insulator within one group's values was 0.63 eV off, against 1.03 eV for predicting no change, but among the metal oxides alone it was hardly better than predicting no change. Barriers for electrons failed the same check (1.6 eV off, no better than no change), and oxynitrides, the interface's own dipole and the other properties are unchecked.", "properties": {"barrier for holes": {"bar": "missed, with an error in a change of 0.63 eV, where 0.5 was allowed and predicting no change gives 1.03", "least_change_taken_as_resolved": "0.65 eV"}}, "failed": {"barrier for electrons": "an error in a change of 1.63 eV, against a bar of 0.50 and 1.60 for predicting no change"}}, "known_limit": "Against 12 measured cases on GaN and SiC, ten of this method's conduction edges were within about 0.8 eV, as often high as low. MgO's was about 3 eV too low, and that of an oxide of Al and Ti 1.5 eV too high. So a change in the barrier for electrons between insulators was no better than predicting none.", "caveats": ["By our own rule, a cell is partly crystallised if its cations' strongest Bragg peak is over half a perfect crystal's. Glassy ones have 0.15 to 0.4 of it, and some lie between.", "The hybrid's gaps of these glasses can miss those of real films by about 2 eV either way. Silica's is 9.9 eV against a measured 8.9 (Afanas'ev and Stesmans, 2000), and MgO's barriers on GaN are 2.3 eV for holes and 0.1 for electrons, against a measured 1.2 and 2.8 (Supardan and colleagues, 2019)."], "against_photoemission": "This very pair wasn't compared. In the check's Al₂O₃ on GaN, the insulator's conduction edge over the channel's valence edge is 0.13 eV above the median of 3 series of measurements (whose values span 0.8 eV), and the barrier for holes is within 0.1 eV of the median of 2 series of measurements (whose values span 0.8 eV). This design may miss by another amount.", "quench_ps": 13.8, "partly_crystallised": false, "strongest_bragg_peak_of_the_cations": 0.299, "barriers_ev": {"electrons": 1.942, "holes": 1.886}, "r2scan_gap_at_one_k_point_ev": 2.078, "largest_force_left_ev_angstrom": 0.043, "structure_from_learned_potential": {"lattice_angstrom": [[9.567, 5.524, 0.0], [-9.567, 5.524, 0.0], [0.0, 0.0, 46.248]], "sites_fractional": [["Ga", 0.9952, 0.4986, 0.6057], ["Ga", 0.1643, 0.8315, 0.6039], ["Ga", 0.002, 0.0048, 0.6038], ["Ga", 0.1657, 0.3313, 0.6065], ["Ga", 0.3266, 0.6633, 0.6047], ["Ga", 0.3388, 0.1758, 0.605], ["Ga", 0.5022, 0.5027, 0.6049], ["Ga", 0.6621, 0.8322, 0.6073], ["Ga", 0.5024, 0.9962, 0.6061], ["Ga", 0.6638, 0.3331, 0.6068], ["Ga", 0.8356, 0.6741, 0.6056], ["Ga", 0.8308, 0.1716, 0.6094], ["N", 0.1613, 0.6639, 0.5912], ["N", 0.3346, 0.0022, 0.5941], ["N", 0.1701, 0.1696, 0.5911], ["N", 0.3322, 0.4985, 0.5926], ["N", 0.4955, 0.8284, 0.5919], ["N", 0.5041, 0.3383, 0.5914], ["N", 0.6677, 0.6701, 0.592], ["N", 0.8304, 0.0036, 0.5947], ["N", 0.6662, 0.1671, 0.5929], ["N", 0.8308, 0.5028, 0.5933], ["N", 0.0011, 0.8371, 0.5911], ["N", 0.9987, 0.3333, 0.5934], ["Ga", 0.1659, 0.6658, 0.5496], ["Ga", 0.334, 0.0005, 0.5507], ["Ga", 0.1674, 0.1675, 0.5496], ["Ga", 0.3331, 0.4995, 0.5503], ["Ga", 0.4999, 0.8327, 0.5501], ["Ga", 0.5009, 0.334, 0.5498], ["Ga", 0.667, 0.6673, 0.5502], ["Ga", 0.8322, 0.0007, 0.5512], ["Ga", 0.6673, 0.1669, 0.5508], ["Ga", 0.8327, 0.5002, 0.5506], ["Ga", 0.9999, 0.8334, 0.5495], ["Ga", 0.9996, 0.3328, 0.5508], ["N", 0.0, 0.5, 0.5367], ["N", 0.1667, 0.8333, 0.5367], ["N", 0.0, 0.0, 0.5367], ["N", 0.1667, 0.3333, 0.5367], ["N", 0.3333, 0.6667, 0.5367], ["N", 0.3333, 0.1667, 0.5367], ["N", 0.5, 0.5, 0.5367], ["N", 0.6667, 0.8333, 0.5367], ["N", 0.5, 0.0, 0.5367], ["N", 0.6667, 0.3333, 0.5367], ["N", 0.8333, 0.6667, 0.5367], ["N", 0.8333, 0.1667, 0.5367], ["Ga", 0.0, 0.5, 0.4944], ["Ga", 0.1667, 0.8333, 0.4944], ["Ga", 0.0, 0.0, 0.4944], ["Ga", 0.1667, 0.3333, 0.4944], ["Ga", 0.3333, 0.6667, 0.4944], ["Ga", 0.3333, 0.1667, 0.4944], ["Ga", 0.5, 0.5, 0.4944], ["Ga", 0.6667, 0.8333, 0.4944], ["Ga", 0.5, 0.0, 0.4944], ["Ga", 0.6667, 0.3333, 0.4944], ["Ga", 0.8333, 0.6667, 0.4944], ["Ga", 0.8333, 0.1667, 0.4944], ["N", 0.1667, 0.6667, 0.4805], ["N", 0.3333, 1.0, 0.4805], ["N", 0.1667, 0.1667, 0.4805], ["N", 0.3333, 0.5, 0.4805], ["N", 0.5, 0.8333, 0.4805], ["N", 0.5, 0.3333, 0.4805], ["N", 0.6667, 0.6667, 0.4805], ["N", 0.8333, 1.0, 0.4805], ["N", 0.6667, 0.1667, 0.4805], ["N", 0.8333, 0.5, 0.4805], ["N", 0.0, 0.8333, 0.4805], ["N", 1.0, 0.3333, 0.4805], ["Ga", 0.1667, 0.6667, 0.4382], ["Ga", 0.3333, 1.0, 0.4382], ["Ga", 0.1667, 0.1667, 0.4382], ["Ga", 0.3333, 0.5, 0.4382], ["Ga", 0.5, 0.8333, 0.4382], ["Ga", 0.5, 0.3333, 0.4382], ["Ga", 0.6667, 0.6667, 0.4382], ["Ga", 0.8333, 1.0, 0.4382], ["Ga", 0.6667, 0.1667, 0.4382], ["Ga", 0.8333, 0.5, 0.4382], ["Ga", 0.0, 0.8333, 0.4382], ["Ga", 1.0, 0.3333, 0.4382], ["N", 0.0, 0.5, 0.4244], ["N", 0.1667, 0.8333, 0.4244], ["N", 0.0, 0.0, 0.4244], ["N", 0.1667, 0.3333, 0.4244], ["N", 0.3333, 0.6667, 0.4244], ["N", 0.3333, 0.1667, 0.4244], ["N", 0.5, 0.5, 0.4244], ["N", 0.6667, 0.8333, 0.4244], ["N", 0.5, 0.0, 0.4244], ["N", 0.6667, 0.3333, 0.4244], ["N", 0.8333, 0.6667, 0.4244], ["N", 0.8333, 0.1667, 0.4244], ["Ga", 0.0, 0.5, 0.382], ["Ga", 0.1667, 0.8333, 0.382], ["Ga", 0.0, 0.0, 0.382], ["Ga", 0.1667, 0.3333, 0.382], ["Ga", 0.3333, 0.6667, 0.382], ["Ga", 0.3333, 0.1667, 0.382], ["Ga", 0.5, 0.5, 0.382], ["Ga", 0.6667, 0.8333, 0.382], ["Ga", 0.5, 0.0, 0.382], ["Ga", 0.6667, 0.3333, 0.382], ["Ga", 0.8333, 0.6667, 0.382], ["Ga", 0.8333, 0.1667, 0.382], ["N", 0.1667, 0.6667, 0.3682], ["N", 0.3333, 1.0, 0.3682], ["N", 0.1667, 0.1667, 0.3682], ["N", 0.3333, 0.5, 0.3682], ["N", 0.5, 0.8333, 0.3682], ["N", 0.5, 0.3333, 0.3682], ["N", 0.6667, 0.6667, 0.3682], ["N", 0.8333, 1.0, 0.3682], ["N", 0.6667, 0.1667, 0.3682], ["N", 0.8333, 0.5, 0.3682], ["N", 0.0, 0.8333, 0.3682], ["N", 1.0, 0.3333, 0.3682], ["H", 0.3333, 1.0, 0.3461], ["H", 0.1667, 0.1667, 0.3461], ["H", 0.3333, 0.5, 0.3461], ["H", 0.5, 0.8333, 0.3461], ["H", 0.6667, 0.6667, 0.3461], ["H", 0.6667, 0.1667, 0.3461], ["H", 0.8333, 0.5, 0.3461], ["H", 0.0, 0.8333, 0.3461], ["H", 1.0, 0.3333, 0.3461], ["Ga", 0.0016, 0.5047, 0.0022], ["Ga", 0.1676, 0.8338, 0.0019], ["Ga", 0.0068, 0.0023, 0.0013], ["Ga", 0.1754, 0.3312, 0.0008], ["Ga", 0.3284, 0.6571, 0.9975], ["Ga", 0.3378, 0.168, 0.0008], ["Ga", 0.5075, 0.5017, 0.9984], ["Ga", 0.6714, 0.8415, 0.9985], ["Ga", 0.4995, 0.003, 0.0019], ["Ga", 0.6731, 0.336, 0.9988], ["Ga", 0.8342, 0.6719, 0.9977], ["Ga", 0.8407, 0.1751, 0.0003], ["N", 0.1719, 0.6679, 0.0144], ["N", 0.3337, 0.0009, 0.0149], ["N", 0.1717, 0.1663, 0.0151], ["N", 0.3402, 0.5018, 0.0134], ["N", 0.4973, 0.8298, 0.0112], ["N", 0.5054, 0.334, 0.0137], ["N", 0.6678, 0.6732, 0.0128], ["N", 0.838, 0.0057, 0.0135], ["N", 0.6708, 0.1688, 0.0146], ["N", 0.8344, 0.506, 0.0139], ["N", 0.0003, 0.8319, 0.0147], ["N", 0.0086, 0.3381, 0.0135], ["Ga", 0.1681, 0.667, 0.0564], ["Ga", 0.3332, 0.0005, 0.0568], ["Ga", 0.1674, 0.1666, 0.0568], ["Ga", 0.3349, 0.5009, 0.0556], ["Ga", 0.4996, 0.8318, 0.0552], ["Ga", 0.5011, 0.3339, 0.0557], ["Ga", 0.6669, 0.6675, 0.0553], ["Ga", 0.8338, 0.0007, 0.0559], ["Ga", 0.6674, 0.1678, 0.0563], ["Ga", 0.8325, 0.5011, 0.0559], ["Ga", 0.9991, 0.8321, 0.0563], ["Ga", 0.001, 0.3336, 0.0561], ["N", 0.0, 0.5, 0.07], ["N", 0.1667, 0.8333, 0.07], ["N", 0.0, 0.0, 0.07], ["N", 0.1667, 0.3333, 0.07], ["N", 0.3333, 0.6667, 0.07], ["N", 0.3333, 0.1667, 0.07], ["N", 0.5, 0.5, 0.07], ["N", 0.6667, 0.8333, 0.07], ["N", 0.5, 0.0, 0.07], ["N", 0.6667, 0.3333, 0.07], ["N", 0.8333, 0.6667, 0.07], ["N", 0.8333, 0.1667, 0.07], ["Ga", 0.0, 0.5, 0.1123], ["Ga", 0.1667, 0.8333, 0.1123], ["Ga", 0.0, 0.0, 0.1123], ["Ga", 0.1667, 0.3333, 0.1123], ["Ga", 0.3333, 0.6667, 0.1123], ["Ga", 0.3333, 0.1667, 0.1123], ["Ga", 0.5, 0.5, 0.1123], ["Ga", 0.6667, 0.8333, 0.1123], ["Ga", 0.5, 0.0, 0.1123], ["Ga", 0.6667, 0.3333, 0.1123], ["Ga", 0.8333, 0.6667, 0.1123], ["Ga", 0.8333, 0.1667, 0.1123], ["N", 0.1667, 0.6667, 0.1262], ["N", 0.3333, 1.0, 0.1262], ["N", 0.1667, 0.1667, 0.1262], ["N", 0.3333, 0.5, 0.1262], ["N", 0.5, 0.8333, 0.1262], ["N", 0.5, 0.3333, 0.1262], ["N", 0.6667, 0.6667, 0.1262], ["N", 0.8333, 1.0, 0.1262], ["N", 0.6667, 0.1667, 0.1262], ["N", 0.8333, 0.5, 0.1262], ["N", 0.0, 0.8333, 0.1262], ["N", 1.0, 0.3333, 0.1262], ["Ga", 0.1667, 0.6667, 0.1685], ["Ga", 0.3333, 1.0, 0.1685], ["Ga", 0.1667, 0.1667, 0.1685], ["Ga", 0.3333, 0.5, 0.1685], ["Ga", 0.5, 0.8333, 0.1685], ["Ga", 0.5, 0.3333, 0.1685], ["Ga", 0.6667, 0.6667, 0.1685], ["Ga", 0.8333, 1.0, 0.1685], ["Ga", 0.6667, 0.1667, 0.1685], ["Ga", 0.8333, 0.5, 0.1685], ["Ga", 0.0, 0.8333, 0.1685], ["Ga", 1.0, 0.3333, 0.1685], ["N", 0.0, 0.5, 0.1823], ["N", 0.1667, 0.8333, 0.1823], ["N", 0.0, 0.0, 0.1823], ["N", 0.1667, 0.3333, 0.1823], ["N", 0.3333, 0.6667, 0.1823], ["N", 0.3333, 0.1667, 0.1823], ["N", 0.5, 0.5, 0.1823], ["N", 0.6667, 0.8333, 0.1823], ["N", 0.5, 0.0, 0.1823], ["N", 0.6667, 0.3333, 0.1823], ["N", 0.8333, 0.6667, 0.1823], ["N", 0.8333, 0.1667, 0.1823], ["Ga", 0.0, 0.5, 0.2246], ["Ga", 0.1667, 0.8333, 0.2246], ["Ga", 0.0, 0.0, 0.2246], ["Ga", 0.1667, 0.3333, 0.2246], ["Ga", 0.3333, 0.6667, 0.2246], ["Ga", 0.3333, 0.1667, 0.2246], ["Ga", 0.5, 0.5, 0.2246], ["Ga", 0.6667, 0.8333, 0.2246], ["Ga", 0.5, 0.0, 0.2246], ["Ga", 0.6667, 0.3333, 0.2246], ["Ga", 0.8333, 0.6667, 0.2246], ["Ga", 0.8333, 0.1667, 0.2246], ["N", 0.1667, 0.6667, 0.2385], ["N", 0.3333, 1.0, 0.2385], ["N", 0.1667, 0.1667, 0.2385], ["N", 0.3333, 0.5, 0.2385], ["N", 0.5, 0.8333, 0.2385], ["N", 0.5, 0.3333, 0.2385], ["N", 0.6667, 0.6667, 0.2385], ["N", 0.8333, 1.0, 0.2385], ["N", 0.6667, 0.1667, 0.2385], ["N", 0.8333, 0.5, 0.2385], ["N", 0.0, 0.8333, 0.2385], ["N", 1.0, 0.3333, 0.2385], ["H", 0.3333, 1.0, 0.2605], ["H", 0.1667, 0.1667, 0.2605], ["H", 0.3333, 0.5, 0.2605], ["H", 0.5, 0.8333, 0.2605], ["H", 0.6667, 0.6667, 0.2605], ["H", 0.6667, 0.1667, 0.2605], ["H", 0.8333, 0.5, 0.2605], ["H", 0.0, 0.8333, 0.2605], ["H", 1.0, 0.3333, 0.2605], ["Al", 0.4756, 0.1305, 0.9363], ["O", 0.4186, 0.4404, 0.7762], ["O", 0.6022, 0.5632, 0.8328], ["O", 0.8115, 0.6958, 0.9589], ["O", 0.2752, 0.6302, 0.6435], ["Al", 0.1942, 0.4344, 0.9377], ["O", 0.346, 0.3746, 0.6897], ["O", 0.0977, 0.1509, 0.6929], ["O", 0.5443, 0.7875, 0.817], ["O", 0.3658, 0.1531, 0.7659], ["Mg", 0.6873, 0.4956, 0.934], ["Al", 0.6928, 0.1335, 0.7689], ["Al", 0.2131, 0.8775, 0.6987], ["O", 0.5633, 0.9021, 0.8741], ["O", 0.1579, 0.3518, 0.7849], ["O", 0.8413, 0.2112, 0.6497], ["O", 0.6588, 0.5086, 0.6835], ["O", 0.7706, 0.4184, 0.8341], ["Al", 0.8503, 0.767, 0.8857], ["O", 0.591, 0.3945, 0.7392], ["Al", 0.8534, 0.8654, 0.9462], ["O", 0.3139, 0.4125, 0.915], ["O", 0.3047, 0.044, 0.8499], ["O", 0.849, 0.4755, 0.9143], ["O", 0.8243, 0.3894, 0.7021], ["O", 0.5143, 0.5165, 0.6452], ["O", 0.2247, 0.9451, 0.7328], ["Al", 0.6774, 0.0462, 0.9479], ["O", 0.04, 0.0151, 0.6428], ["O", 0.3986, 0.9309, 0.6936], ["Al", 0.2782, 0.2559, 0.777], ["Mg", 0.3427, 0.5146, 0.6638], ["O", 0.8109, 0.825, 0.797], ["O", 0.7045, 0.3483, 0.9597], ["Al", 0.8679, 0.3733, 0.9423], ["O", 0.8348, 0.6263, 0.7349], ["Mg", 0.4329, 0.0847, 0.6663], ["O", 0.5669, 0.1142, 0.7418], ["O", 0.5859, 0.1591, 0.8585], ["Mg", 0.0165, 0.9819, 0.8027], ["O", 0.4994, 0.2931, 0.9192], ["Al", 0.6754, 0.6653, 0.6624], ["O", 0.9094, 0.8956, 0.911], ["O", 0.2215, 0.0017, 0.6725], ["O", 0.7203, 0.5363, 0.7866], ["Al", 0.8612, 0.7779, 0.7181], ["Al", 0.9541, 0.4907, 0.8302], ["Mg", 0.9389, 0.6621, 0.7747], ["Al", 0.2309, 0.7305, 0.811], ["O", 0.0496, 0.6308, 0.8074], ["O", 0.9856, 0.7378, 0.8742], ["O", 0.1148, 0.7768, 0.6428], ["Al", 0.1518, 0.6728, 0.9464], ["O", 0.8264, 0.1998, 0.8684], ["Al", 0.3211, 0.1999, 0.8352], ["O", 0.3291, 0.0207, 0.9112], ["O", 0.7107, 0.9035, 0.9573], ["Al", 0.6523, 0.0765, 0.8814], ["O", 0.3415, 0.1603, 0.9599], ["O", 0.2673, 0.607, 0.9565], ["Al", 0.9533, 0.3932, 0.7286], ["O", 0.5995, 0.6853, 0.7491], ["Al", 0.7999, 0.9288, 0.7691], ["O", 0.8657, 0.2648, 0.7575], ["Al", 0.1363, 0.6419, 0.6591], ["Mg", 0.2291, 0.869, 0.879], ["O", 0.6243, 0.9252, 0.7044], ["Al", 0.5807, 0.7474, 0.7151], ["Mg", 0.4373, 0.1853, 0.8824], ["O", 0.0279, 0.3733, 0.9193], ["O", 0.3762, 0.3149, 0.8646], ["O", 0.4839, 0.2713, 0.8165], ["O", 0.7243, 0.7552, 0.696], ["Al", 0.7306, 0.4761, 0.7139], ["O", 0.6343, 0.1126, 0.9171], ["Al", 0.502, 0.9512, 0.7235], ["Al", 0.5251, 0.8563, 0.6695], ["O", 0.4806, 0.2258, 0.6965], ["O", 0.8434, 0.7265, 0.6446], ["O", 0.4467, 0.6848, 0.6884], ["Al", 0.5954, 0.529, 0.7619], ["Mg", 0.1731, 0.9834, 0.9414], ["O", 0.0598, 0.5572, 0.7451], ["Al", 0.2969, 0.5027, 0.7723], ["O", 0.0063, 0.493, 0.8657], ["O", 0.6299, 0.8018, 0.6466], ["Al", 0.4534, 0.7634, 0.8533], ["O", 0.009, 0.8297, 0.6962], ["Al", 0.471, 0.8171, 0.7817], ["O", 0.0864, 0.8726, 0.783], ["Al", 0.9795, 0.2627, 0.7886], ["Mg", 0.0959, 0.035, 0.7254], ["Al", 0.5963, 0.609, 0.8696], ["O", 0.1969, 0.1534, 0.8081], ["O", 0.6602, 0.3213, 0.6467], ["O", 0.9198, 0.0847, 0.7872], ["O", 0.6456, 0.9488, 0.7663], ["Al", 0.1978, 0.1558, 0.6626], ["O", 0.5173, 0.4784, 0.9596], ["Mg", 0.9964, 0.2231, 0.6715], ["Al", 0.4902, 0.3639, 0.6726], ["O", 0.6539, 0.1444, 0.8045], ["Al", 0.3823, 0.3342, 0.9417], ["O", 0.9233, 0.3269, 0.8169], ["O", 0.8319, 0.1981, 0.9599], ["O", 0.0148, 0.9879, 0.9622], ["O", 0.3121, 0.6506, 0.7899], ["Al", 0.2031, 0.3291, 0.7146], ["O", 0.2133, 0.3241, 0.9622], ["O", 0.1367, 0.3373, 0.8651], ["O", 0.5168, 0.027, 0.9623], ["O", 0.2972, 0.7665, 0.8462], ["O", 0.9772, 0.4939, 0.6477], ["Al", 0.817, 0.3513, 0.663], ["O", 0.3939, 0.7928, 0.743], ["O", 0.1729, 0.693, 0.6956], ["Al", 0.2568, 0.9653, 0.7701], ["O", 0.2778, 0.5092, 0.7342], ["O", 0.1496, 0.6968, 0.9093], ["O", 0.0523, 0.3526, 0.7047], ["Al", 0.6359, 0.4359, 0.8177], ["Al", 0.7484, 0.2423, 0.8363], ["O", 0.1992, 0.2206, 0.7428], ["O", 0.3692, 0.2215, 0.6448], ["O", 0.1753, 0.8266, 0.9622], ["Al", 0.9964, 0.3364, 0.8806], ["Al", 0.2288, 0.6397, 0.7284], ["O", 0.4307, 0.5996, 0.8683], ["O", 0.6953, 0.6053, 0.8976], ["Al", 0.6826, 0.7471, 0.8227], ["O", 0.0021, 0.5208, 0.9623], ["O", 0.5088, 0.976, 0.6451], ["Al", 0.9852, 0.596, 0.8925], ["Mg", 0.4666, 0.076, 0.8235], ["O", 0.1683, 0.3068, 0.6458], ["O", 0.3558, 0.902, 0.7926], ["Al", 0.0222, 0.8592, 0.6586], ["Al", 0.478, 0.2129, 0.7346], ["O", 0.7424, 0.7854, 0.8585], ["Al", 0.3036, 0.4137, 0.877], ["O", 0.899, 0.9211, 0.74]]}, "structure_after_r2scan": {"lattice_angstrom": [[9.567, 5.524, 0.0], [-9.567, 5.524, 0.0], [0.0, 0.0, 46.248]], "sites_fractional": [["Ga", 0.994, 0.4963, 0.6063], ["Ga", 0.1625, 0.8284, 0.6043], ["Ga", 0.0006, 0.0018, 0.604], ["Ga", 0.1643, 0.3285, 0.6069], ["Ga", 0.3244, 0.6602, 0.6051], ["Ga", 0.3378, 0.1734, 0.6057], ["Ga", 0.5011, 0.5002, 0.6054], ["Ga", 0.6615, 0.8292, 0.6074], ["Ga", 0.5011, 0.9931, 0.6071], ["Ga", 0.6626, 0.3302, 0.6074], ["Ga", 0.8339, 0.6708, 0.606], ["Ga", 0.8298, 0.1693, 0.6097], ["N", 0.1599, 0.6615, 0.5912], ["N", 0.3335, 0.9997, 0.5945], ["N", 0.1692, 0.167, 0.5914], ["N", 0.3313, 0.496, 0.5928], ["N", 0.4943, 0.826, 0.5923], ["N", 0.5029, 0.3357, 0.5918], ["N", 0.6665, 0.6673, 0.5921], ["N", 0.8294, 0.0015, 0.5947], ["N", 0.6645, 0.1638, 0.5933], ["N", 0.8297, 0.5, 0.5935], ["N", 0.9993, 0.8341, 0.5912], ["N", 0.9977, 0.3315, 0.5936], ["Ga", 0.1656, 0.6655, 0.5497], ["Ga", 0.3339, 0.0004, 0.5511], ["Ga", 0.1676, 0.1673, 0.5499], ["Ga", 0.333, 0.4992, 0.5506], ["Ga", 0.4995, 0.8324, 0.5505], ["Ga", 0.5011, 0.334, 0.5501], ["Ga", 0.6668, 0.6671, 0.5504], ["Ga", 0.832, 0.0007, 0.5513], ["Ga", 0.6669, 0.1664, 0.5511], ["Ga", 0.8327, 0.5001, 0.5509], ["Ga", 0.9996, 0.8331, 0.5497], ["Ga", 0.9996, 0.3327, 0.5511], ["N", 0.0, 0.5, 0.5367], ["N", 0.1667, 0.8333, 0.5367], ["N", 0.0, 0.0, 0.5367], ["N", 0.1667, 0.3333, 0.5367], ["N", 0.3333, 0.6667, 0.5367], ["N", 0.3333, 0.1667, 0.5367], ["N", 0.5, 0.5, 0.5367], ["N", 0.6667, 0.8333, 0.5367], ["N", 0.5, 0.0, 0.5367], ["N", 0.6667, 0.3333, 0.5367], ["N", 0.8333, 0.6667, 0.5367], ["N", 0.8333, 0.1667, 0.5367], ["Ga", 0.0, 0.5, 0.4944], ["Ga", 0.1667, 0.8333, 0.4944], ["Ga", 0.0, 0.0, 0.4944], ["Ga", 0.1667, 0.3333, 0.4944], ["Ga", 0.3333, 0.6667, 0.4944], ["Ga", 0.3333, 0.1667, 0.4944], ["Ga", 0.5, 0.5, 0.4944], ["Ga", 0.6667, 0.8333, 0.4944], ["Ga", 0.5, 0.0, 0.4944], ["Ga", 0.6667, 0.3333, 0.4944], ["Ga", 0.8333, 0.6667, 0.4944], ["Ga", 0.8333, 0.1667, 0.4944], ["N", 0.1667, 0.6667, 0.4805], ["N", 0.3333, 1.0, 0.4805], ["N", 0.1667, 0.1667, 0.4805], ["N", 0.3333, 0.5, 0.4805], ["N", 0.5, 0.8333, 0.4805], ["N", 0.5, 0.3333, 0.4805], ["N", 0.6667, 0.6667, 0.4805], ["N", 0.8333, 1.0, 0.4805], ["N", 0.6667, 0.1667, 0.4805], ["N", 0.8333, 0.5, 0.4805], ["N", 0.0, 0.8333, 0.4805], ["N", 1.0, 0.3333, 0.4805], ["Ga", 0.1667, 0.6667, 0.4382], ["Ga", 0.3333, 1.0, 0.4382], ["Ga", 0.1667, 0.1667, 0.4382], ["Ga", 0.3333, 0.5, 0.4382], ["Ga", 0.5, 0.8333, 0.4382], ["Ga", 0.5, 0.3333, 0.4382], ["Ga", 0.6667, 0.6667, 0.4382], ["Ga", 0.8333, 1.0, 0.4382], ["Ga", 0.6667, 0.1667, 0.4382], ["Ga", 0.8333, 0.5, 0.4382], ["Ga", 0.0, 0.8333, 0.4382], ["Ga", 1.0, 0.3333, 0.4382], ["N", 0.0, 0.5, 0.4244], ["N", 0.1667, 0.8333, 0.4244], ["N", 0.0, 0.0, 0.4244], ["N", 0.1667, 0.3333, 0.4244], ["N", 0.3333, 0.6667, 0.4244], ["N", 0.3333, 0.1667, 0.4244], ["N", 0.5, 0.5, 0.4244], ["N", 0.6667, 0.8333, 0.4244], ["N", 0.5, 0.0, 0.4244], ["N", 0.6667, 0.3333, 0.4244], ["N", 0.8333, 0.6667, 0.4244], ["N", 0.8333, 0.1667, 0.4244], ["Ga", 0.0, 0.5, 0.382], ["Ga", 0.1667, 0.8333, 0.382], ["Ga", 0.0, 0.0, 0.382], ["Ga", 0.1667, 0.3333, 0.382], ["Ga", 0.3333, 0.6667, 0.382], ["Ga", 0.3333, 0.1667, 0.382], ["Ga", 0.5, 0.5, 0.382], ["Ga", 0.6667, 0.8333, 0.382], ["Ga", 0.5, 0.0, 0.382], ["Ga", 0.6667, 0.3333, 0.382], ["Ga", 0.8333, 0.6667, 0.382], ["Ga", 0.8333, 0.1667, 0.382], ["N", 0.1667, 0.6667, 0.3682], ["N", 0.3333, 1.0, 0.3682], ["N", 0.1667, 0.1667, 0.3682], ["N", 0.3333, 0.5, 0.3682], ["N", 0.5, 0.8333, 0.3682], ["N", 0.5, 0.3333, 0.3682], ["N", 0.6667, 0.6667, 0.3682], ["N", 0.8333, 1.0, 0.3682], ["N", 0.6667, 0.1667, 0.3682], ["N", 0.8333, 0.5, 0.3682], ["N", 0.0, 0.8333, 0.3682], ["N", 1.0, 0.3333, 0.3682], ["H", 0.3333, 1.0, 0.3461], ["H", 0.1667, 0.1667, 0.3461], ["H", 0.3333, 0.5, 0.3461], ["H", 0.5, 0.8333, 0.3461], ["H", 0.6667, 0.6667, 0.3461], ["H", 0.6667, 0.1667, 0.3461], ["H", 0.8333, 0.5, 0.3461], ["H", 0.0, 0.8333, 0.3461], ["H", 1.0, 0.3333, 0.3461], ["Ga", 0.9998, 0.5042, 0.0024], ["Ga", 0.1665, 0.8327, 0.0022], ["Ga", 0.0057, 0.0017, 0.0012], ["Ga", 0.1733, 0.3309, 0.001], ["Ga", 0.3264, 0.6561, 0.9976], ["Ga", 0.3364, 0.1678, 0.0011], ["Ga", 0.5057, 0.501, 0.9987], ["Ga", 0.6697, 0.8408, 0.9988], ["Ga", 0.4983, 0.0027, 0.0022], ["Ga", 0.6714, 0.3354, 0.9991], ["Ga", 0.8329, 0.6718, 0.9979], ["Ga", 0.8391, 0.1745, 0.0005], ["N", 0.1706, 0.667, 0.0146], ["N", 0.3326, 0.0006, 0.015], ["N", 0.1703, 0.1658, 0.0152], ["N", 0.3386, 0.5013, 0.0135], ["N", 0.4959, 0.8294, 0.0113], ["N", 0.5042, 0.3336, 0.014], ["N", 0.6664, 0.6728, 0.013], ["N", 0.8372, 0.0052, 0.0136], ["N", 0.6698, 0.1684, 0.0149], ["N", 0.8331, 0.5058, 0.0141], ["N", 0.9996, 0.8317, 0.0148], ["N", 0.0069, 0.3377, 0.0137], ["Ga", 0.1679, 0.6668, 0.0564], ["Ga", 0.3331, 0.0005, 0.0568], ["Ga", 0.1671, 0.1663, 0.0567], ["Ga", 0.3349, 0.5009, 0.0556], ["Ga", 0.4992, 0.8316, 0.0551], ["Ga", 0.5011, 0.3337, 0.0558], ["Ga", 0.6667, 0.6674, 0.0553], ["Ga", 0.8337, 0.0006, 0.0559], ["Ga", 0.6675, 0.1679, 0.0564], ["Ga", 0.8324, 0.5013, 0.0559], ["Ga", 0.9989, 0.8321, 0.0563], ["Ga", 0.001, 0.3336, 0.0561], ["N", 0.0, 0.5, 0.07], ["N", 0.1667, 0.8333, 0.07], ["N", 0.0, 0.0, 0.07], ["N", 0.1667, 0.3333, 0.07], ["N", 0.3333, 0.6667, 0.07], ["N", 0.3333, 0.1667, 0.07], ["N", 0.5, 0.5, 0.07], ["N", 0.6667, 0.8333, 0.07], ["N", 0.5, 0.0, 0.07], ["N", 0.6667, 0.3333, 0.07], ["N", 0.8333, 0.6667, 0.07], ["N", 0.8333, 0.1667, 0.07], ["Ga", 0.0, 0.5, 0.1123], ["Ga", 0.1667, 0.8333, 0.1123], ["Ga", 0.0, 0.0, 0.1123], ["Ga", 0.1667, 0.3333, 0.1123], ["Ga", 0.3333, 0.6667, 0.1123], ["Ga", 0.3333, 0.1667, 0.1123], ["Ga", 0.5, 0.5, 0.1123], ["Ga", 0.6667, 0.8333, 0.1123], ["Ga", 0.5, 0.0, 0.1123], ["Ga", 0.6667, 0.3333, 0.1123], ["Ga", 0.8333, 0.6667, 0.1123], ["Ga", 0.8333, 0.1667, 0.1123], ["N", 0.1667, 0.6667, 0.1262], ["N", 0.3333, 1.0, 0.1262], ["N", 0.1667, 0.1667, 0.1262], ["N", 0.3333, 0.5, 0.1262], ["N", 0.5, 0.8333, 0.1262], ["N", 0.5, 0.3333, 0.1262], ["N", 0.6667, 0.6667, 0.1262], ["N", 0.8333, 1.0, 0.1262], ["N", 0.6667, 0.1667, 0.1262], ["N", 0.8333, 0.5, 0.1262], ["N", 0.0, 0.8333, 0.1262], ["N", 1.0, 0.3333, 0.1262], ["Ga", 0.1667, 0.6667, 0.1685], ["Ga", 0.3333, 1.0, 0.1685], ["Ga", 0.1667, 0.1667, 0.1685], ["Ga", 0.3333, 0.5, 0.1685], ["Ga", 0.5, 0.8333, 0.1685], ["Ga", 0.5, 0.3333, 0.1685], ["Ga", 0.6667, 0.6667, 0.1685], ["Ga", 0.8333, 1.0, 0.1685], ["Ga", 0.6667, 0.1667, 0.1685], ["Ga", 0.8333, 0.5, 0.1685], ["Ga", 0.0, 0.8333, 0.1685], ["Ga", 1.0, 0.3333, 0.1685], ["N", 0.0, 0.5, 0.1823], ["N", 0.1667, 0.8333, 0.1823], ["N", 0.0, 0.0, 0.1823], ["N", 0.1667, 0.3333, 0.1823], ["N", 0.3333, 0.6667, 0.1823], ["N", 0.3333, 0.1667, 0.1823], ["N", 0.5, 0.5, 0.1823], ["N", 0.6667, 0.8333, 0.1823], ["N", 0.5, 0.0, 0.1823], ["N", 0.6667, 0.3333, 0.1823], ["N", 0.8333, 0.6667, 0.1823], ["N", 0.8333, 0.1667, 0.1823], ["Ga", 0.0, 0.5, 0.2246], ["Ga", 0.1667, 0.8333, 0.2246], ["Ga", 0.0, 0.0, 0.2246], ["Ga", 0.1667, 0.3333, 0.2246], ["Ga", 0.3333, 0.6667, 0.2246], ["Ga", 0.3333, 0.1667, 0.2246], ["Ga", 0.5, 0.5, 0.2246], ["Ga", 0.6667, 0.8333, 0.2246], ["Ga", 0.5, 0.0, 0.2246], ["Ga", 0.6667, 0.3333, 0.2246], ["Ga", 0.8333, 0.6667, 0.2246], ["Ga", 0.8333, 0.1667, 0.2246], ["N", 0.1667, 0.6667, 0.2385], ["N", 0.3333, 1.0, 0.2385], ["N", 0.1667, 0.1667, 0.2385], ["N", 0.3333, 0.5, 0.2385], ["N", 0.5, 0.8333, 0.2385], ["N", 0.5, 0.3333, 0.2385], ["N", 0.6667, 0.6667, 0.2385], ["N", 0.8333, 1.0, 0.2385], ["N", 0.6667, 0.1667, 0.2385], ["N", 0.8333, 0.5, 0.2385], ["N", 0.0, 0.8333, 0.2385], ["N", 1.0, 0.3333, 0.2385], ["H", 0.3333, 1.0, 0.2605], ["H", 0.1667, 0.1667, 0.2605], ["H", 0.3333, 0.5, 0.2605], ["H", 0.5, 0.8333, 0.2605], ["H", 0.6667, 0.6667, 0.2605], ["H", 0.6667, 0.1667, 0.2605], ["H", 0.8333, 0.5, 0.2605], ["H", 0.0, 0.8333, 0.2605], ["H", 1.0, 0.3333, 0.2605], ["Al", 0.4738, 0.1297, 0.9365], ["O", 0.4088, 0.4347, 0.777], ["O", 0.5935, 0.5587, 0.8341], ["O", 0.8087, 0.696, 0.9593], ["O", 0.2677, 0.6214, 0.6435], ["Al", 0.1877, 0.4299, 0.9377], ["O", 0.3433, 0.3742, 0.6908], ["O", 0.0958, 0.1461, 0.6932], ["O", 0.5361, 0.7841, 0.8175], ["O", 0.3557, 0.1477, 0.7662], ["Mg", 0.6809, 0.4927, 0.9339], ["Al", 0.6854, 0.1267, 0.7695], ["Al", 0.2029, 0.871, 0.7002], ["O", 0.5509, 0.8972, 0.8751], ["O", 0.1492, 0.3483, 0.7855], ["O", 0.8385, 0.206, 0.6501], ["O", 0.654, 0.5018, 0.6846], ["O", 0.7613, 0.4131, 0.8348], ["Al", 0.84, 0.7658, 0.8859], ["O", 0.5865, 0.3888, 0.7404], ["Al", 0.8494, 0.8646, 0.9462], ["O", 0.3079, 0.4089, 0.9152], ["O", 0.298, 0.0422, 0.8509], ["O", 0.8431, 0.4744, 0.9147], ["O", 0.8183, 0.3827, 0.7028], ["O", 0.5116, 0.512, 0.6457], ["O", 0.2042, 0.9332, 0.7344], ["Al", 0.6752, 0.0462, 0.948], ["O", 0.0343, 0.008, 0.6429], ["O", 0.3879, 0.9311, 0.6961], ["Al", 0.2679, 0.2518, 0.7777], ["Mg", 0.3378, 0.5088, 0.664], ["O", 0.8039, 0.8182, 0.7976], ["O", 0.7006, 0.3467, 0.9601], ["Al", 0.8637, 0.3721, 0.9423], ["O", 0.8287, 0.6224, 0.7363], ["Mg", 0.4245, 0.0766, 0.6678], ["O", 0.5593, 0.1078, 0.7428], ["O", 0.5785, 0.1547, 0.8591], ["Mg", 0.009, 0.9829, 0.8054], ["O", 0.4948, 0.291, 0.9196], ["Al", 0.6723, 0.658, 0.6632], ["O", 0.8985, 0.8958, 0.9109], ["O", 0.2125, 0.9924, 0.6728], ["O", 0.7082, 0.5332, 0.7879], ["Al", 0.8536, 0.7716, 0.7187], ["Al", 0.9447, 0.4861, 0.8304], ["Mg", 0.9185, 0.6728, 0.7788], ["Al", 0.2203, 0.7263, 0.811], ["O", 0.0382, 0.6285, 0.8082], ["O", 0.9732, 0.7338, 0.8746], ["O", 0.1092, 0.77, 0.6427], ["Al", 0.1472, 0.6697, 0.9463], ["O", 0.819, 0.195, 0.8687], ["Al", 0.3149, 0.1979, 0.8359], ["O", 0.3267, 0.0178, 0.9119], ["O", 0.7083, 0.9041, 0.958], ["Al", 0.6451, 0.0724, 0.8816], ["O", 0.3386, 0.1587, 0.9604], ["O", 0.262, 0.6032, 0.9567], ["Al", 0.9481, 0.3857, 0.729], ["O", 0.5899, 0.6767, 0.7493], ["Al", 0.7938, 0.9245, 0.77], ["O", 0.858, 0.2581, 0.7579], ["Al", 0.1322, 0.6375, 0.6596], ["Mg", 0.227, 0.8673, 0.8791], ["O", 0.6168, 0.9191, 0.7047], ["Al", 0.5712, 0.7395, 0.7157], ["Mg", 0.4317, 0.1829, 0.8828], ["O", 0.0215, 0.3705, 0.9195], ["O", 0.3702, 0.3129, 0.8654], ["O", 0.4766, 0.2665, 0.8174], ["O", 0.7159, 0.7484, 0.6967], ["Al", 0.727, 0.4715, 0.7153], ["O", 0.6321, 0.1131, 0.9174], ["Al", 0.4956, 0.9456, 0.7242], ["Al", 0.5286, 0.8508, 0.6694], ["O", 0.4717, 0.2201, 0.6976], ["O", 0.8389, 0.7186, 0.645], ["O", 0.4425, 0.6805, 0.6879], ["Al", 0.5842, 0.5216, 0.7626], ["Mg", 0.1728, 0.9803, 0.9419], ["O", 0.0576, 0.5469, 0.745], ["Al", 0.2879, 0.4983, 0.7728], ["O", 0.9978, 0.4895, 0.8661], ["O", 0.6308, 0.7979, 0.6466], ["Al", 0.4441, 0.7601, 0.8535], ["O", 0.9991, 0.8206, 0.6964], ["Al", 0.4621, 0.8119, 0.7822], ["O", 0.0797, 0.8749, 0.7861], ["Al", 0.9712, 0.2587, 0.7889], ["Mg", 0.0866, 0.0308, 0.7263], ["Al", 0.5867, 0.6069, 0.8705], ["O", 0.1898, 0.1543, 0.8094], ["O", 0.6587, 0.3166, 0.647], ["O", 0.9105, 0.0799, 0.7885], ["O", 0.6382, 0.9423, 0.767], ["Al", 0.1916, 0.1461, 0.6628], ["O", 0.5117, 0.4746, 0.9601], ["Mg", 0.9941, 0.2177, 0.6718], ["Al", 0.484, 0.3588, 0.6741], ["O", 0.6457, 0.1375, 0.8052], ["Al", 0.3769, 0.3315, 0.9418], ["O", 0.9151, 0.3228, 0.8174], ["O", 0.8288, 0.198, 0.9603], ["O", 0.0125, 0.9845, 0.9622], ["O", 0.3033, 0.646, 0.7906], ["Al", 0.1989, 0.3255, 0.7153], ["O", 0.2083, 0.3218, 0.9625], ["O", 0.1289, 0.3336, 0.8657], ["O", 0.5153, 0.0274, 0.9628], ["O", 0.2884, 0.7636, 0.8462], ["O", 0.9732, 0.4886, 0.6482], ["Al", 0.8138, 0.3461, 0.6637], ["O", 0.3885, 0.7859, 0.7433], ["O", 0.168, 0.6884, 0.6959], ["Al", 0.2457, 0.9608, 0.771], ["O", 0.2741, 0.5046, 0.7345], ["O", 0.1412, 0.6953, 0.9095], ["O", 0.0468, 0.3451, 0.7049], ["Al", 0.6264, 0.4314, 0.8188], ["Al", 0.7402, 0.2373, 0.8365], ["O", 0.1877, 0.2155, 0.7437], ["O", 0.3648, 0.2153, 0.6457], ["O", 0.1736, 0.8236, 0.9627], ["Al", 0.9884, 0.3329, 0.8807], ["Al", 0.2234, 0.6336, 0.7285], ["O", 0.4209, 0.5971, 0.869], ["O", 0.6861, 0.6054, 0.8986], ["Al", 0.673, 0.7415, 0.8231], ["O", 0.9979, 0.5189, 0.9626], ["O", 0.5009, 0.9669, 0.6463], ["Al", 0.9768, 0.5942, 0.8924], ["Mg", 0.4585, 0.0716, 0.8239], ["O", 0.1659, 0.3009, 0.6461], ["O", 0.3464, 0.8971, 0.7927], ["Al", 0.0172, 0.8523, 0.659], ["Al", 0.4723, 0.2076, 0.7357], ["O", 0.7316, 0.7831, 0.859], ["Al", 0.2959, 0.4108, 0.8772], ["O", 0.8903, 0.9142, 0.7407]]}, "definitions": "The barrier for holes is the channel's valence edge less the insulator's, and that for electrons is the insulator's conduction edge less the channel's. By our own rule, the glass's valence edge passes over one filled level for every 20 anions, which in oxides usually puts it 0.2 to 0.7 eV under the highest, and with nitrogen can put it further. Its conduction edge passes over up to as many empty levels that are spread over fewer than ten atoms.", "run_times": ["r²SCAN and HSE06 on the channel's crystal (4 atoms): 11 s on 16 vCPUs (Intel Xeon).", "melt, quench and vibrations of the glass with PET-MAD, 6 runs (120 atoms): 1,024 to 1,135 s each on 4 vCPUs (Intel Xeon).", "r²SCAN relaxation of the glass in the DFT code, 6 runs (120 atoms): 125 to 513 s each on 16 vCPUs (AMD EPYC, Intel Xeon).", "levels of the glass in the DFT code, once with HSE06 and twice with dielectric-dependent PBE0, 6 runs (120 atoms): 179 to 343 s each on 16 vCPUs (AMD EPYC, Intel Xeon).", "melt and quench of the insulator on the channel with PET-MAD, 10 runs (309 atoms): 1,320 to 1,928 s each on 16 vCPUs (AMD EPYC).", "r²SCAN relaxation of the stack in the DFT code, 10 runs (399 atoms): 326 to 770 s each on 16 vCPUs (AMD EPYC, Intel Xeon)."]}